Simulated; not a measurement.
{"formula": "NaPH", "space_group": "P1", "property": "Bader charges", "method": {"name": "r²SCAN, with Bader's analysis of the density", "program": "our DFT code", "known_error": "In our tests on over 100 crystals, our DFT code's and VASP's mean charges of an element differed by 0.01 e in the median, and by about 0.3 e at most, in perchlorates, where our DFT code's match a calculation with all the electrons."}, "notes": ["A Bader charge is not an oxidation state: in a salt it's usually smaller, and in an alloy it also counts how the atoms share the space.", "Our own script averages the atoms' charges, and gives any maximum of the density on a bond between two like atoms of a non-metal or metalloid to those atoms.", "The remaining notes are on the crystal's structure and ground state.", "The gap in r²SCAN is typically 20 to 30% too narrow, by our tests."], "values": {"mean_charges_e": {"Na": 0.85, "P": -0.26, "H": -0.59}, "mean_basin_volumes_Å3": {"Na": 10.5, "P": 34.8, "H": 11.5}}, "structure": {"cell": {"a": 4.631, "b": 5.4, "c": 5.714, "alpha": 68.25, "beta": 66.81, "gamma": 66.01}, "sites": [["Na", "1a", 0, 0, 0], ["Na", "1a", 0.4212, 0.5416, 0.5888], ["P", "1a", 0.6328, 0.5541, 0.0361], ["P", "1a", 0.6988, 0.9108, 0.6957], ["H", "1a", 0.3245, 0.5259, 0.0554], ["H", "1a", 0.8571, 0.7818, 0.4778]], "relaxed_in": "r²SCAN", "starting_structure": "a calculated one from the Open Quantum Materials Database"}, "ground_state": {"method": "r²SCAN", "program": "our DFT code", "energy_above_hull_meV_per_atom": 42, "magnetic_order": "none"}, "notes_on_the_results": {"notes": ["The basins leave out 2% of the cell, where the density is under 0.001 electrons per bohr³."]}, "run_times": {"this_property": ["Our DFT code, r²SCAN single point with Bader charges (6 atoms, 336 k-points): 35 s on 4 vCPUs (Intel Xeon)."]}}